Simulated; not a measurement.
{"formula": "Cs6Ho21Te34Cl", "space_group": "C2/m", "property": "orbital make-up of the electronic states", "method": {"name": "r²SCAN+rVV10, with Löwdin's projections of the states", "program": "our DFT code", "known_error": "In our tests on 61 crystals, our DFT code and VASP agreed within 0.05 eV on a centre and 1 point on a share nine times in ten, but another choice of orbitals often changes a share by 10 to 60% of itself, and typically moves a centre by 0.1 eV, or by 0.3 for an early metal's d and 0.7 for a metal's p."}, "notes": ["Our DFT code projects the states on free atoms' orbitals, made orthogonal by Löwdin's method, and our own script averages over energy, so counts and shares are approximate.", "A shell's centre is the mean energy of the middle 80% of its filled states, over all its element's atoms, and its marks are the means around their 10% and 90% points. Its count includes its share of the bonds, so a formally empty shell has one too.", "Energies are from the valence-band top, and states are counted down to −17 eV. A shell may have gaps between its marks, so its centre is a mean and needn't be a level. Weight in a distant band can pull a mark far out, and the centre too.", "The shares of the highest filled and the lowest empty state are means over any states that are degenerate with them. Those within 0.3 eV can differ, since a flatter band nearby can outweigh that state.", "The rest of the states lies in shells that aren't named, such as most elements' outer s, or in no orbital, as between the atoms. Most metals' empty p shells aren't projected on, so their neighbours' counts and shares take in part of that weight.", "The empty d shell of Cs isn't projected on, so the other atoms' shares take in part of that weight.", "The d shell of Ho is wide enough to take in part of the neighbours' states, so its weight in the filled states can be too high.", "These states are calculated without spin–orbit coupling, which would split Cs 5p and Te 5p.", "The remaining notes are on the crystal's structure and ground state.", "Ho is calculated as trivalent, with its 4f electrons held in the core, so their moment and levels are left out. Its PAW file is pslibrary's, regenerated with an added f projector that was set by agreement with VASP.", "The ground state leaves out spin–orbit coupling, which may narrow its gap.", "Without spin–orbit coupling, a narrow gap in r²SCAN+rVV10 of a compound of Sb, Te, Hg or Tl can be too wide as well as too narrow."], "structure": {"cell": {"a": 18.751, "b": 21.466, "c": 14.265, "beta": 128.63}, "sites": [["Cs", "4i", 0.2821, 0, 0.4264], ["Cs", "8j", 0.0755, 0.3827, 0.721], ["Ho", "2a", 0, 0, 0], ["Ho", "4g", 0, 0.1996, 0], ["Ho", "4g", 0, 0.4027, 0], ["Ho", "4h", 0, 0.1021, 0.5], ["Ho", "4i", 0.2558, 0, 0.7496], ["Ho", "8j", 0.1293, 0.2019, 0.3782], ["Ho", "8j", 0.1311, 0.1016, 0.8891], ["Ho", "8j", 0.2484, 0.2056, 0.7498], ["Te", "4i", 0.066, 0, 0.6906], ["Te", "4i", 0.1918, 0, 0.0715], ["Te", "4i", 0.4411, 0, 0.8092], ["Te", "8j", 0.0609, 0.099, 0.1891], ["Te", "8j", 0.0613, 0.1991, 0.6893], ["Te", "8j", 0.0641, 0.3007, 0.1882], ["Te", "8j", 0.1836, 0.3038, 0.5578], ["Te", "8j", 0.1869, 0.101, 0.5618], ["Te", "8j", 0.1871, 0.2008, 0.0623], ["Te", "8j", 0.1872, 0.3997, 0.0652], ["Cl", "2d", 0, 0.5, 0.5]], "relaxed_in": "r²SCAN+rVV10", "starting_structure": "a measured one from the Crystallography Open Database"}, "values": {"filled_shells": {"Cs 5p": {"electrons_per_atom": 6.0, "centre_eV": -8.62, "lower_mark_eV": -8.7, "upper_mark_eV": -8.5}, "Ho 5d": {"electrons_per_atom": 1.9, "centre_eV": null, "lower_mark_eV": null, "upper_mark_eV": -1.2}, "Te 5s": {"electrons_per_atom": 1.7, "centre_eV": -10.51, "lower_mark_eV": -11.0, "upper_mark_eV": -9.4}, "Te 5p": {"electrons_per_atom": 4.6, "centre_eV": -2.05, "lower_mark_eV": -3.5, "upper_mark_eV": -0.8}, "Cl 3p": {"electrons_per_atom": 5.8, "centre_eV": -2.83, "lower_mark_eV": -2.9, "upper_mark_eV": -2.7}}, "shares_within_0.3_eV_of_the_valence_band_top_percent": {"Te 5p": 87, "Ho 5d": 10, "the rest": 2}, "shares_within_0.3_eV_of_the_conduction_band_bottom_percent": {"Ho 5d": 83, "Te 5p": 10, "the rest": 6}, "shares_of_the_highest_filled_state_percent": {"Te 5p": 89, "Ho 5d": 10, "the rest": 1}, "shares_of_the_lowest_empty_state_percent": {"Ho 5d": 85, "Te 5p": 8, "the rest": 7}}, "ground_state": {"method": "r²SCAN+rVV10", "program": "our DFT code", "energy_above_hull_meV_per_atom": 0, "magnetic_order_without_4f_moments": "none"}, "notes_on_the_results": {"notes": ["Part of Ho 5d lies far down, among the s bands, which pull its lower mark down to −9.3 eV, and can pull its centre too, which comes out at −2.82 eV, so neither is given as a value.", "The highest energy at which Cs 5p holds most of the states is −8.51 eV, and the next band begins 4.25 eV above that."]}, "run_times": {"this_property": ["Our DFT code, r²SCAN+rVV10 single point with density of states (62 atoms, 3×3×3 k-mesh, 5×5×5 k-mesh for the density of states): 34 min on 16 vCPUs (Intel Xeon)."]}}